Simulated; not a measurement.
{"property": "adsorption energy", "adsorbate": "HBr", "adsorbate_name": "hydrogen bromide", "adsorbate_formula": "HBr", "surface": "θ-TaN(0001), with a full layer of NH in the places of the next N", "series": ["Adsorption of the hydrogen halides on θ-TaN(0001), with a full layer of NH in the places of the next N, changing the halogen", "Adsorption of HBr on NHx-ended nitrides, changing the nitride"], "definition": "The energy of the slab with one adsorbate, less those of the relaxed clean slab and the free adsorbate, so that a negative one means binding. It has no zero-point, thermal or spin–orbit term.", "method": "Plane-wave PAW DFT, with a dipole correction and Gaussian smearing of 0.2 eV, extrapolated to none. r²SCAN+rVV10 relaxed the slabs at a cutoff of 570 eV with a shifted 2×2 mesh, and their energies are single points with a shifted 3×3 mesh. rev-vdW-DF2 and vdW-DF2 each relaxed the lowest structure and its references again, with no search of its own (so a looser form may be lower in it) and with the slab scaled to its own lattice, at 510 eV (570 for vdW-DF2). The free adsorbate is in a box, at Γ with 0.01 eV of smearing. The DFT code's cutoffs are the middle of a smooth edge, and its single points have its search for lower electronic states. The slab's runs have no spin.", "slab": "The slab was cut from the bulk crystal, with 7 atomic layers, and Ta outermost on both sides. The lowest 3 are held at the bulk's places. Its cell has 48 Ta, 48 N and 12 H, and one adsorbate on one side, which is 1.12 per nm².", "search": "The learned potential PET-MAD with D3 and another learned potential proposed poses from 208 starts and 24 further moves. DFT took a few steps in 13 trials, and went on to relax 5. The search was for the whole molecule, and didn't look for its reactions, whose products may lie much lower. Starts were put in contact, so a barrier may lie between the gas and a structure here.", "known_errors": "This sort of face wasn't checked against measurements. On others r²SCAN+rVV10 mostly bound small adsorbates too strongly, with mean errors of 23% for atoms, radicals and CO on bare metals, 31% for other molecules there and 41% on bare conducting compounds. Against the RPA on its own structures, on Cu, Ru, Mo and TiN, r²SCAN+rVV10 bound molecules more strongly by 0.42 eV on average (44%, in 38 cases), and atoms and radicals by 0.45 eV (12%, in 17). rev-vdW-DF2 did so by 21% and 13%. In 70 random cases, two searches that were at least as thorough as this one differed by over 0.05 eV in five (by up to 1.2 eV, or about 50%), and in a sixth only one of them found a minimum with the molecule whole. So a lower structure is missed in a few per cent or more. In 25 cases, 1.3 to 2 times the area moved the energy by 0.02 eV on average (1%), and 0.19 at most. On ten metallic faces two more held layers moved CO's and O's energies by 0.06 eV on average (2%), and by 0.13 at most.", "notes": ["θ-TaN has the structure of WC, and isn't the usual hexagonal phase, ε. Barrier films are mostly cubic or amorphous. The full, ordered layer is an idealised ending."], "adsorption_energy_eV": {"r²SCAN+rVV10": -0.41, "rev-vdW-DF2": -0.35, "vdW-DF2": -0.27}, "agreement": "The 3 functionals agree on the sign. They span 0.14 eV, or 34% of r²SCAN+rVV10's value.", "lower_product_from_another_start": {"about": "So in r²SCAN+rVV10 the whole adsorbate is at best metastable. The barrier to this wasn't calculated and may be high, and other products may lie lower.", "binding": "It is split into Br (with no bond to the surface) and H (bonded to the surface's N). Within the adsorbate 1 Br–H bond opened. Within the slab 1 Ta–H bond formed.", "energy_from_the_same_zero_eV": {"r²SCAN+rVV10": -0.8, "rev-vdW-DF2": -0.66, "vdW-DF2": -0.45}}, "in_r²SCAN+rVV10": {"geometry": {"about": "A bond here is a distance within 0.4 Å of the sum of two covalent radii, or 0.3 Å with H.", "binding": "No atom of it is within bonding distance of the surface. It donates 1 hydrogen bond.", "hydrogen_bonds_ang": [{"adsorbate Br–H···N": 2.31}], "height_of_its_lowest_Br_over_the_outermost_N_ang": 3.03, "its_most_changed_bonds_free_and_adsorbed_ang": {"Br–H": [[1.418, 1.465]]}, "largest_move_in_the_slab_but_for_H_ang": {"Ta": 0.03}, "shortest_distance_to_its_periodic_images_ang": 10.15}, "parts_of_the_energy_eV": {"straining_the_slab": 0.07, "straining_the_adsorbate": 0.03, "joining_the_two_in_those_shapes": -0.51}, "rVV10's_term_within_the_whole_eV": -0.17, "bader_charges_e": {"net_on_the_adsorbate's_atoms": -0.06, "at_its_closest_bonds_before_and_after": {"adsorbate H": [0.13, 0.22], "surface N (which had bonds to 1 H and 3 Ta)": [-1.43, -1.44]}}, "dipole_of_the_free_adsorbate_debye": 0.83, "work_function_clean_and_covered_eV": [2.97, 3.66], "d_band_centre_of_the_clean_site_from_the_fermi_level_eV": {"Ta": 2.13}, "vibrations": {"about": "Harmonic and unscaled. The slab is fixed. Modes against the surface are rough, and those under 100 cm⁻¹ aren't listed.", "free_per_cm": [2640], "adsorbed_per_cm": [2095, 463, 460], "change_of_zero_point_energy_on_adsorption_eV": 0.03}, "other_relaxed_structures": [{"binding": "No atom of it is within bonding distance of the surface. It donates 1 hydrogen bond.", "energy_from_the_same_zero_eV": -0.36}, {"binding": "No atom of it is within bonding distance of the surface, and it has no ordinary hydrogen bond.", "energy_from_the_same_zero_eV": -0.2}], "structure": {"about": "In Å, from the slab's nearest atom, with z along the outward normal.", "cell_ang": [[10.15, 0.0, 0.0], [-5.075, 8.79, 0.0], [0.0, 0.0, 28.0]], "adsorbate": ["Br -0.94 -1.63 2.02", "H -0.94 -1.63 0.56"], "nearest_atoms_of_the_slab": ["H 0.00 0.00 0.00", "H 0.00 -3.27 0.00", "H -2.83 -1.64 0.00", "N -0.09 -0.15 -1.00", "N -0.09 -3.13 -1.00", "N -2.67 -1.64 -1.00", "Ta -0.95 -1.64 -2.21", "H 2.44 -1.63 0.00", "H -2.64 1.30 0.00", "H -2.64 -4.57 0.00", "N 2.44 -1.64 -1.01", "N -2.64 1.30 -1.01", "N -2.64 -4.58 -1.01"]}}, "as_the_other_functionals_relaxed_it": {"rev-vdW-DF2": {"lattice_longer_by_percent": 0.3, "distance_from_its_H_to_Ta_ang": 2.76}, "vdW-DF2": {"lattice_longer_by_percent": 2.7, "binding": "No atom of it is within bonding distance of the surface, and it has no ordinary hydrogen bond.", "distance_from_its_H_to_Ta_ang": 3.12}}, "orbital_levels_from_the_vacuum_eV": {"about": "An empty level within 1.2 eV of the vacuum is left out.", "r²SCAN+rVV10": {"free_adsorbate": {"highest_filled": -7.74}}}, "runs_below": "They are those on the slab with its adsorbate, and any that ran out of memory. The references' had like inputs, and are left out with their warnings. The first steps were stopped after six on purpose, which the DFT code can call a failure.", "run_times": ["relaxations with a learned potential, and not DFT (110 atoms): 20 s on one shared H100.", "search for poses with the learned potential PET-MAD-S 1.6.0 and D3 (110 atoms): 393 s on 16 vCPUs (Intel Xeon).", "r²SCAN+rVV10 first steps from several poses in the DFT code, 4 runs (110 atoms): 483 to 1,072 s each on 8 vCPUs (AMD EPYC).", "r²SCAN+rVV10 relaxation, 3 runs (110 atoms): 136 to 227 s each on 8 vCPUs (AMD EPYC).", "r²SCAN+rVV10 forces at displaced structures, for vibrations, in the DFT code (110 atoms): 1,227 s on 8 vCPUs (AMD EPYC).", "run in the DFT code that needed more memory, 2 runs: 816 to 1,082 s each on 8 vCPUs (AMD EPYC).", "r²SCAN+rVV10 single point (110 atoms): 520 s on 16 vCPUs (AMD EPYC).", "r²SCAN+rVV10 single point, 3 runs (110 atoms): 775 to 826 s each on 8 vCPUs (AMD EPYC).", "rev-vdW-DF2 relaxation, 2 runs (110 atoms): 185 to 223 s each on 8 vCPUs (AMD EPYC).", "rev-vdW-DF2 single point, 2 runs (110 atoms): 204 to 212 s each on 8 vCPUs (AMD EPYC).", "vdW-DF2 relaxation, 2 runs (110 atoms): 274 to 292 s each on 8 vCPUs (AMD EPYC).", "vdW-DF2 single point, 2 runs (110 atoms): 233 to 249 s each on 8 vCPUs (AMD EPYC)."]}